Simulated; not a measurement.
{"formula": "V6RhSi", "space_group": "Pm-3", "property": "relaxed structure and formation energy", "method": {"name": "r²SCAN", "program": "dft", "known_error": "On alloys and other crystals with few anions or none in our tests, it missed measured formation enthalpies by 0.05 eV per atom and volumes by 1.5% on average. Its competing phases and elements may have used any of our builds. Put on one zero, their energies agreed within 0.13 meV per atom in nine of ten, but about one magnetic run in fifty ended in another state."}, "notes": ["A learned potential took the relaxation's first steps, and DFT finished it. No distortion of lower symmetry was looked for, except any that an order of spins or orbitals brings, so the crystal may be unstable against one.", "The hull is built from a list of measured and predicted phases of these elements, in the same method. Most of those were relaxed by a learned potential and then loosely by DFT, which in a few left the potential's cell as it was.", "In our tests the cohesive energies of 22 transition metals missed by 0.4 eV per atom on average, and a compound carries its elements' errors in proportion.", "The states at the Fermi level are averaged over about 0.1 eV.", "The formation energy is relative to bcc V, fcc Rh and diamond Si.", "Our list of phases has no other structure of this formula, so none was compared."], "structure": {"cell": {"a": 4.713}, "sites": [["V", "6f", 0.2517, 0, 0.5], ["Rh", "1a", 0, 0, 0], ["Si", "1b", 0.5, 0.5, 0.5]], "relaxed_in": "r²SCAN", "before_relaxation": {"source": "a calculated one, made by putting other elements into a structure from the Materials Project or the Crystallography Open Database and relaxing it with the learned potential PET-OMat", "space_group": "Pm-3", "cell": {"a": 4.736}, "sites": [["V", "6f", 0.2522, 0, 0.5], ["Rh", "1a", 0, 0, 0], ["Si", "1b", 0.5, 0.5, 0.5]]}}, "values": {"formation_energy_eV_per_atom": -0.415, "energy_above_hull_meV_per_atom": 23, "cohesive_energy_eV_per_atom": 5.18, "band_gap_eV": 0.0, "states_at_fermi_level_per_eV_per_atom": 1.14, "unenhanced_sommerfeld_coefficient_mJ_per_K2_per_mol_of_atoms": 2.69, "density_g_per_cm3": 6.93, "volume_Å3_per_atom": 13.08, "magnetic_order": "none", "dimensions_of_bonding": 3, "is_polar": false, "nearest_neighbours_Å": {"V–V": 2.34, "V–Si": 2.63, "V–Rh": 2.64}, "neighbours": {"V": "10 V (1 at 2.34, 1 at 2.37 and 8 at 2.89 Å), 2 Si at 2.63 Å and 2 Rh at 2.64 Å", "Rh": "12 V at 2.64 Å [icosahedron]", "Si": "12 V at 2.63 Å [icosahedron]"}, "lowest_mixture_of_other_formulas": [{"formula": "V3Rh", "space_group": "Pm-3n", "share_of_atoms": 0.5, "formation_energy_eV_per_atom": -0.365, "structure_is_from": "the Materials Project"}, {"formula": "V3Si", "space_group": "Pm-3n", "share_of_atoms": 0.5, "formation_energy_eV_per_atom": -0.509, "structure_is_from": "the Materials Project"}], "energy_above_that_mixture_meV_per_atom": 23}, "notes_on_the_results": {"notes": ["The relaxed crystal is itself among the listed phases, one from OQMD.", "No lower state came from starting with parallel or opposed spins."]}, "run_times": {"relaxation_and_ground_state": ["r²SCAN single point, 11 runs: from 4 s (8 atoms, 432 k-points, light settings) to 71 s (16 atoms, 216 k-points, spin-polarised, light settings) on 4 vCPUs, summing to 4.2 min.", "r²SCAN relaxation (8 atoms, 432 k-points, 6 steps): 16 s on 4 vCPUs (Intel Xeon 6975P-C).", "r²SCAN single point with band energies (8 atoms, 432 k-points, bands at 121 k-points): 9 s on 4 vCPUs (AMD EPYC 9R45).", "Together these used 18 vCPU-minutes."]}}